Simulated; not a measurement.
{"formula": "C6H4ClOTl", "space_group": "I-4", "property": "band gap under pressure", "method": {"name": "r²SCAN+rVV10, from cells of slightly less and more volume with the shape and atoms relaxed, at 0 K", "program": "dft", "known_error": "In our tests of r²SCAN on nine mostly stiff crystals without moments, the gap's dE/d ln V was on average 1.0 eV from the measured one and its dE/dP 7 meV per GPa, though a soft crystal's error per GPa can be many times that."}, "notes": ["Its molecules, chains or layers are only weakly bound to one another, so the modulus, and any slope per GPa, is rough.", "The slopes leave out spin–orbit coupling, which can change them.", "The remaining notes are on the crystal's structure and ground state.", "In a crystal of molecules, the gap in r²SCAN+rVV10 was typically 35 to 45% narrower than by G₀W₀ in our tests.", "With spin–orbit coupling a gap in r²SCAN+rVV10 is usually too narrow, so it needn't be nearer the real one than the gap without."], "caution": "Some of these results are doubtful; see the notes after them.", "structure": {"cell": {"a": 13.986, "c": 7.026}, "sites": [["Tl", "8g", 0.0486, 0.1355, 0.1993], ["H", "8g", 0.0336, 0.6113, 0.5595], ["H", "8g", 0.0758, 0.7533, 0.7481], ["H", "8g", 0.1387, 0.7899, 0.3215], ["H", "8g", 0.2197, 0.7512, 0.0121], ["C", "8g", 0.0042, 0.7472, 0.6899], ["C", "8g", 0.0191, 0.3334, 0.5849], ["C", "8g", 0.0634, 0.1806, 0.7284], ["C", "8g", 0.1113, 0.3428, 0.5133], ["C", "8g", 0.1559, 0.1926, 0.6525], ["C", "8g", 0.1798, 0.2729, 0.5463], ["O", "8g", 0.0408, 0.1052, 0.8348], ["Cl", "8g", 0.0557, 0.6404, 0.1185]], "relaxed_in": "r²SCAN+rVV10", "starting_structure": "a measured one from the Crystallography Open Database"}, "values": {"gap_slope_with_pressure_meV_per_GPa": -50.2, "gap_slope_with_log_volume_eV": 0.64, "least_direct_gap_slope_with_log_volume_eV": -0.16, "hydrostatic_bulk_modulus_GPa": 12.7}, "ground_state": {"method": "r²SCAN+rVV10", "program": "dft", "energy_above_hull_meV_per_atom": 294, "band_gap_eV": 2.96, "band_gap_with_spin_orbit_eV": 2.8, "magnetic_order": "none"}, "notes_on_the_results": {"notes": ["With 2% less and more volume (steps of 0.02 in ln V), and the shape and atoms relaxed, the pressure changes by +0.28 and −0.23 GPa, which is a bulk modulus of 12.7 GPa. Each 1% of volume changes a by 0.41% and c by 0.18%.", "The r²SCAN+rVV10 gap changes by −16 meV when squeezed and by +10 meV when stretched, so dE/d ln V is 0.64 eV and dE/dP is −50.2 meV per GPa. The two sides differ, so that slope is rough.", "The least direct gap changes by +2 meV when squeezed and by −5 meV when stretched, so its dE/d ln V is −0.16 eV and its dE/dP is 12.5 meV per GPa. The two sides differ, so that slope is rough.", "A slope of under 1 eV in the volume is within the method's error, so even its sign is unsure."]}, "run_times": {"this_property": ["r²SCAN+rVV10 relaxation in a fixed cell, 5 runs (52 atoms, 81 k-points): from 37 s (2 steps) to 2.2 min (8 steps) on 16 vCPUs (Intel Xeon), summing to 5.7 min.", "r²SCAN+rVV10 single point with band energies, 3 runs (52 atoms, 24 k-points): from 18 s to 64 s (both of those: bands at 10 k-points) on 16 vCPUs (Intel Xeon), summing to 1.7 min.", "Together these used 2.0 vCPU-hours."]}}